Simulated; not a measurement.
{"property": "core-level binding energies and their shifts (XPS)", "surface": "hydroxylated anatase TiO₂(001), with 4.7 terminal OH per nm²", "species": "HfCl4 (hafnium tetrachloride), adsorbed whole. Its Hf is bonded to 3 O of the surface; 3 of its Cl are each bonded to 1 Ti of the surface. Within the slab 2 Ti–O bonds formed.", "structure_from": "r²SCAN+rVV10 in our DFT code relaxed it, after a search with a learned potential. It's the lowest structure found in which the adsorbate stays whole, and its reactions, which may lead lower, weren't searched for. In that functional it lies at -1.84 eV from the clean slab and the free adsorbate.", "series": ["Core levels after adsorption of compounds of Hf on hydroxylated anatase TiO₂(001), with 4.7 terminal OH per nm², changing the ligands", "Core levels after adsorption of the compounds MCl4 on hydroxylated anatase TiO₂(001), with 4.7 terminal OH per nm², changing the central atom M", "Core levels after adsorption of HfCl4 on hydroxylated crystalline oxides, changing the oxide", "Core levels after adsorption of HfCl4 on anatase TiO₂(001), changing how the surface is ended"], "slab": "The slab was cut from the bulk crystal, with 4 trilayers, of which the lowest 2 are held. Split water has opened every third row of its Ti–O–Ti bridges, at places that were sought with the learned potential PET-MAD and ranked in r²SCAN+rVV10. Its back has the same ending, which is held too. Here its cell has 12 H, 78 O, 36 Ti, Hf and 4 Cl in all, on 1.28 nm², which makes 0.78 of the added species per nm². The spacing of the opened rows is this cell's, and the slab leaves out the real clean face's reconstruction. One OH in six gives no hydrogen bond.", "definition": "A binding energy is the energy that takes one electron out of that atom's core shell, with the other electrons relaxed and the nuclei held, as in the main line of an X-ray photoelectron spectrum (XPS). It counts from the clean face's vacuum level, with the substrate's own lines held where they are on the clean face, as spectra are aligned in practice. A measured spectrum counts from the sample's Fermi level, and so lies several eV lower, so it's the distances between the lines here, the substrate's included, that compare with one. A shift is this line less the other, so that a positive one is a higher binding energy. Its initial-state part is the change in the depth of the shell's Kohn–Sham level without a hole, and its final-state part is the rest, which is negative where the hole is better screened. Satellites, multiplets and vibrations are left out.", "method": "Plane-wave PAW DFT in VASP 6.6.1, in r²SCAN, HSE06 and PBEsol, all on that one structure, with a cutoff of 450 eV, real-space projectors, Gaussian smearing of 0.05 eV, a shifted 2×2 mesh, and the Coulomb kernel cut off across the vacuum. The PAW files are H, O, Ti_sv, Hf_sv_GW and Cl_GW. Each energy is the difference of two self-consistent total energies, with and without the hole (ΔSCF). The hole is spherical and has no spin, and the rest of the core is frozen. The runs have no spin. The electron leaves the slab. Our own classical correction turns the thin slab, with a hole in every cell, into a thick solid with one hole. It treats the hole as a charge in a layered dielectric (after Komsa and Pasquarello, Phys. Rev. Lett. 110, 095505, 2013), whose permittivity is the slab's own answer to a field in r²SCAN. With a hole the bands' fillings are held, with few or no empty bands, so VASP's warnings of too few bands and of their order are expected. The energy is minimised until a step gains under 3 meV, or for at most 16 steps (twice, if those still gain over 30), in PBEsol from the ground state's orbitals, and then in each other functional from the last one's. That aims at the state which grows out of the ground state, though where the hole pulls an empty level down, electrons can drift into it. HSE06 took one point of that mesh, plus r²SCAN's change from there to the whole mesh. Charges are Bader's, from critic2, and count the hole's own. They're only a rough guide to a shift, since a hole makes its atom's basin swell, and the border between two atoms of one element moves easily. So a species' gain of Bader electrons overstates what the hole draws from the slab, most of all where its atom is bonded to the surface. A bond here is a distance within about 0.4 Å of the sum of two covalent radii.", "scale": "The calculation gives only differences, so each functional is made to match one measured line of each element, which no shift depends on: Hf 4f7/2 at 14.2 eV from the Fermi level in hafnium (as given by the X-Ray Data Booklet), with HSE06 made to match r²SCAN on HfCl4 gas instead; Cl 2p3/2 at 207.39 eV in HCl gas (as given by Beach, 1985); Ti 2p3/2 at 453.8 eV from the Fermi level in titanium (as given by the X-Ray Data Booklet), with HSE06 made to match r²SCAN on TiCl4 gas instead; O 1s at 539.9 eV in H2O gas (as given by Ozaki et al., 2016). ", "known_errors": "Our lab check was on OH, water and small molecules on oxides, half of them on TiO₂. r²SCAN missed 14 measured shifts between two lines of one element in one sample by 0.30 eV on average, or 11% of their mean size (HSE06 by 0.31 eV and PBEsol by 0.29 eV), and by 1.1 at most, and had the right sign in 14 of the 14 of 0.2 eV or more. It missed 4 distances between lines of unlike elements by 0.34 eV on average, or 0.16% (HSE06 by 0.26 eV and PBEsol by 0.53 eV), and by 0.5 at most. That met our own marks. It had no case like this one, with such a species on this sort of substrate, so these values' errors may be larger. A transition metal's own line in a compound is less sure: r²SCAN missed 6 measured shifts of Ti, Cr, Fe and Co between gases by 0.45 eV on average, or 18% (HSE06 by 0.30 eV). The scale of Hf and Ti is set in a metallic crystal, and carries over to other materials less well. On such scales r²SCAN's binding energies of gases were off from measurements by -0.1 to +0.1 eV for Sn, -1.2 to -0.3 eV for Ti, -1.1 to -0.3 eV for Cr, +0.3 to +0.4 eV for Fe and +0.2 to +0.9 eV for Co (at most 0.3%), and no other element was tested. A distance between such a line and another element's has that error too, and shifts between like compounds should be surer. On the molecules by which we chose the PAW files, r²SCAN's shifts differed on average from those of all-electron PySCF, whose whole core relaxes, by 0.04 eV for Hf (2%; 3 molecules; 0.25 eV in the final-state part alone), 0.09 eV for Cl (3%; 7 molecules; 0.03 eV in the final-state part alone), 0.09 eV for Ti (3%; 3 molecules; 0.10 eV in the final-state part alone) and 0.03 eV for O (2%; 8 molecules; 0.05 eV in the final-state part alone). In tests on a few insulators and semiconductors, a line moved by 0.03 eV on average and 0.16 at most with the holes twice as far apart, at the same coverage (21 holes, in PBEsol); by 0.03 eV on average and 0.10 at most with a thicker slab (9 holes, in PBEsol); by 0.01 eV on average and 0.08 at most with a finer k-mesh (15 holes, in PBEsol); by 0.03 eV on average and 0.13 at most with a cutoff of 600 eV and exact projectors (9 holes, in r²SCAN). Between our thin slabs of one compound, the distance of the substrate's own lines from each other varies by up to about 0.4 eV (0.7 in SrTiO₃). No shift of a surface species from a free molecule was checked against measurements, and such a one also has the error of the face's vacuum level. The lines are for this coverage, and include the field of the species in the other cells. In three PBEsol tests outside metals, a quarter of the coverage moved a line by 0.14 to 0.37 eV, or 14 to 27% of the species' change to the vacuum level. A line also depends on its structure: bonds 0.02 Å shorter moved one molecule's Hf 4f by 0.22 eV.", "not_calculated": "The lines of 1 further sort of atom in or beside the species.", "substrate": {"about": "Its own lines are of a hole on one atom near the clean slab's middle, which is only 5 Å under its outermost atoms, moved by their initial-state shifts to the mean of that element's atoms there.", "binding_energy_eV": {"Ti 2p3/2": {"r²SCAN": 463.5, "HSE06": 463.84, "PBEsol": 463.03}, "O 1s": {"r²SCAN": 535.65, "HSE06": 535.76, "PBEsol": 535.69}}, "standard_deviation_of_those_atoms'_levels_in_r²SCAN_eV": {"Ti": 0.06, "O": 0.12}, "electronic_permittivity_in_the_slab's_middle_in_r²SCAN": 5.7, "change_of_the_vacuum_level_from_the_clean_face's_in_r²SCAN_eV": 0.45}, "lines": [{"line": "Hf 4f7/2", "atom": "Hf1", "which_is": "Hf in HfCl4, bonded to 4 Cl, and to 3 O of the surface", "atoms_like_it_with_itself": 1, "bond_lengths_ang": {"Cl": [2.39, 2.55, 2.63, 2.63], "surface O": [2.09, 2.16, 2.19]}, "height_over_the_clean_face's_outermost_heavy_atom_ang": 0.4, "binding_energy_eV": {"r²SCAN": 22.66, "HSE06": 22.73, "PBEsol": 22.18}, "shifts": [{"from": "free HfCl4's Hf bonded to 4 Cl", "eV": {"r²SCAN": -1.61, "HSE06": -1.54, "PBEsol": -1.71}, "initial-state_part_in_r²SCAN_eV": -0.17, "final-state_part_in_r²SCAN_eV": -1.44}], "in_r²SCAN": {"bader_charge_without_and_with_the_hole_e": [2.54, 2.58], "species'_gain_of_bader_electrons_with_the_hole": 0.48, "correction_for_the_hole's_images_already_included_eV": 2.63}}, {"line": "Cl 2p3/2", "atom": "Cl2", "which_is": "Cl in HfCl4, bonded to Hf, and to Ti of the surface", "atoms_like_it_with_itself": 3, "bond_lengths_ang": {"Hf": [2.63], "surface Ti": [2.45]}, "height_over_the_clean_face's_outermost_heavy_atom_ang": 0.8, "binding_energy_eV": {"r²SCAN": 204.1, "HSE06": 204.19, "PBEsol": 204.07}, "shifts": [{"from": "free HfCl4's Cl bonded to Hf", "eV": {"r²SCAN": -2.03, "HSE06": -1.96, "PBEsol": -2.07}, "initial-state_part_in_r²SCAN_eV": -0.47, "final-state_part_in_r²SCAN_eV": -1.56}], "in_r²SCAN": {"bader_charge_without_and_with_the_hole_e": [-0.65, 0.04], "species'_gain_of_bader_electrons_with_the_hole": 0.28, "range_of_the_like_atoms'_initial-state_shifts_from_this_one_eV": [-0.07, 0.14], "correction_for_the_hole's_images_already_included_eV": 2.6}}, {"line": "Cl 2p3/2", "atom": "Cl3", "which_is": "Cl in HfCl4, bonded to Hf", "atoms_like_it_with_itself": 1, "bond_lengths_ang": {"Hf": [2.39]}, "height_over_the_clean_face's_outermost_heavy_atom_ang": 2.8, "binding_energy_eV": {"r²SCAN": 203.19, "HSE06": 203.26, "PBEsol": 203.23}, "shifts": [{"from": "free HfCl4's Cl bonded to Hf", "eV": {"r²SCAN": -2.94, "HSE06": -2.89, "PBEsol": -2.91}, "initial-state_part_in_r²SCAN_eV": -1.64, "final-state_part_in_r²SCAN_eV": -1.3}], "in_r²SCAN": {"bader_charge_without_and_with_the_hole_e": [-0.63, 0.08], "species'_gain_of_bader_electrons_with_the_hole": 0.29, "correction_for_the_hole's_images_already_included_eV": 2.89}}, {"line": "Ti 2p3/2", "atom": "Ti4", "which_is": "surface Ti bonded to 5 O, and to Cl of the species", "atoms_like_it_with_itself": 3, "bond_lengths_ang": {"O": [1.88, 1.91, 1.93, 1.96, 1.98], "species Cl": [2.53]}, "height_over_the_clean_face's_outermost_heavy_atom_ang": -1.6, "doubt": "Its energy was slow to settle, probably as electrons drifted into a level that the hole pulls down. So every functional's value may include some or all of that transfer, and a measured line may be split, or lie higher. ", "binding_energy_eV": {"r²SCAN": 463.35, "HSE06": 463.69, "PBEsol": 462.88}, "shifts": [{"from": "the substrate's own line", "eV": {"r²SCAN": -0.15, "HSE06": -0.15, "PBEsol": -0.16}, "initial-state_part_in_r²SCAN_eV": -0.13, "final-state_part_in_r²SCAN_eV": -0.02}], "in_r²SCAN": {"bader_charge_without_and_with_the_hole_e": [2.29, 2.06], "range_of_the_like_atoms'_initial-state_shifts_from_this_one_eV": [-0.05, 0.07], "correction_for_the_hole's_images_already_included_eV": 2.43}}, {"line": "O 1s", "atom": "O5", "which_is": "surface O bonded to 2 Ti, and to Hf of the species", "atoms_like_it_with_itself": 2, "bond_lengths_ang": {"Ti": [1.88, 2.06], "species Hf": [2.16]}, "height_over_the_clean_face's_outermost_heavy_atom_ang": -1.2, "binding_energy_eV": {"r²SCAN": 535.49, "HSE06": 535.58, "PBEsol": 535.55}, "shifts": [{"from": "the substrate's own line", "eV": {"r²SCAN": -0.16, "HSE06": -0.18, "PBEsol": -0.13}, "initial-state_part_in_r²SCAN_eV": -0.32, "final-state_part_in_r²SCAN_eV": 0.16}], "in_r²SCAN": {"bader_charge_without_and_with_the_hole_e": [-1.21, -0.78], "range_of_the_like_atoms'_initial-state_shifts_from_this_one_eV": [0.0, 0.14], "correction_for_the_hole's_images_already_included_eV": 2.45}}, {"line": "O 1s", "atom": "O6", "which_is": "surface O bonded to H and Ti, and to Hf of the species", "atoms_like_it_with_itself": 1, "bond_lengths_ang": {"H": [0.96], "Ti": [2.02], "species Hf": [2.09]}, "height_over_the_clean_face's_outermost_heavy_atom_ang": 0.4, "binding_energy_eV": {"r²SCAN": 537.41, "HSE06": 537.5, "PBEsol": 537.35}, "shifts": [{"from": "the substrate's own line", "eV": {"r²SCAN": 1.76, "HSE06": 1.74, "PBEsol": 1.66}, "initial-state_part_in_r²SCAN_eV": 0.41, "final-state_part_in_r²SCAN_eV": 1.35}], "in_r²SCAN": {"bader_charge_without_and_with_the_hole_e": [-1.26, -0.8], "correction_for_the_hole's_images_already_included_eV": 2.57}}, {"line": "Ti 2p3/2", "atom": "Ti7", "which_is": "surface Ti bonded to 6 O", "atoms_like_it_with_itself": 1, "bond_lengths_ang": {"O": [1.81, 1.83, 1.97, 1.97, 2.11, 2.16]}, "height_over_the_clean_face's_outermost_heavy_atom_ang": -1.5, "doubt": "Its energy was slow to settle, probably as electrons drifted into a level that the hole pulls down. So every functional's value may include some or all of that transfer, and a measured line may be split, or lie higher. ", "binding_energy_eV": {"r²SCAN": 463.23, "HSE06": 463.54, "PBEsol": 462.79}, "shifts": [{"from": "the substrate's own line", "eV": {"r²SCAN": -0.27, "HSE06": -0.3, "PBEsol": -0.25}, "initial-state_part_in_r²SCAN_eV": -0.51, "final-state_part_in_r²SCAN_eV": 0.24}], "in_r²SCAN": {"bader_charge_without_and_with_the_hole_e": [2.33, 2.13], "correction_for_the_hole's_images_already_included_eV": 2.42}}, {"line": "Ti 2p3/2", "atom": "Ti8", "which_is": "surface Ti bonded to 6 O", "atoms_like_it_with_itself": 1, "bond_lengths_ang": {"O": [1.83, 1.89, 1.98, 1.99, 2.02, 2.18]}, "height_over_the_clean_face's_outermost_heavy_atom_ang": -1.5, "doubt": "Its energy was slow to settle, probably as electrons drifted into a level that the hole pulls down. So every functional's value may include some or all of that transfer, and a measured line may be split, or lie higher. ", "binding_energy_eV": {"r²SCAN": 463.51, "HSE06": 463.86, "PBEsol": 463.02}, "shifts": [{"from": "the substrate's own line", "eV": {"r²SCAN": 0.01, "HSE06": 0.02, "PBEsol": -0.02}, "initial-state_part_in_r²SCAN_eV": -0.01, "final-state_part_in_r²SCAN_eV": 0.02}], "in_r²SCAN": {"bader_charge_without_and_with_the_hole_e": [2.32, 2.1], "correction_for_the_hole's_images_already_included_eV": 2.42}}], "agreement_of_the_functionals": {"shifts_whose_sign_they_agree_on": 7, "shifts_whose_sign_they_disagree_on": 0, "other_shifts_within_0.1_eV_of_zero_in_one_or_more": 1, "their_mean_span": "0.07 eV, or 6% of the shifts' mean size"}, "clean_face's_top_atoms'_binding_energies_in_r²SCAN_eV": ["O bonded to H and Ti, 0.1 Å deep: 536.17", "O bonded to H and Ti, 0.1 Å deep: 536.97", "Ti bonded to 5 O, 1.7 Å deep: 463.21", "O bonded to 2 Ti, 0.9 Å deep: 535.73", "O bonded to 3 Ti, 1.9 Å deep: 535.79", "O bonded to 3 Ti, 3.5 Å deep: 535.63"], "structure": {"about": "In Å, with z along the outward normal. The atoms with lines are numbered, and the rest of the species and the slab's nearest atoms follow.", "cell_ang": [[11.325, 0.0, 0.0], [0.0, 11.325, 0.0], [0.0, 0.0, 24.0]], "atoms": ["Hf1 0.00 0.00 0.00", "Cl2 -1.73 1.94 0.43", "Cl3 0.15 -0.14 2.38", "Ti4 -1.97 -1.76 -2.04", "O5 -1.45 0.00 -1.60", "O6 1.22 -1.70 -0.02", "Ti7 -1.97 -5.78 -1.89", "Ti8 1.81 -1.74 -1.95", "Cl 1.65 1.90 0.40", "Cl -1.88 -1.77 0.48", "H 1.11 -2.44 0.58", "O -2.04 -7.59 -1.89", "O 1.44 0.03 -1.66", "O -1.88 -5.67 -0.07", "O 3.68 -1.80 -2.28", "O -3.85 -1.57 -2.36", "O -1.99 -1.86 -3.97", "O -0.08 -2.08 -2.43", "O -3.87 -5.70 -2.42", "O -0.09 -5.63 -2.43", "O -2.12 -3.69 -1.63", "O 1.84 -1.88 -3.93", "Ti -1.96 1.95 -2.01", "O -1.98 -5.58 -4.04", "O 1.68 -3.87 -1.48", "H -2.26 -3.74 -0.68", "Ti 1.82 2.09 -2.01", "H 0.72 -3.85 -1.33", "H -1.88 -6.48 0.46", "O -0.05 2.07 -2.42", "O 1.89 3.87 -1.69", "Ti -3.90 -1.87 -4.34", "Ti -0.06 -1.92 -4.36", "O -1.95 1.82 -3.99"]}, "run_times": ["the ground state of a slab in VASP, in PBEsol and then r²SCAN, with its answer to a field (131 atoms): 2,283 s on 16 vCPUs (Intel Xeon).", "the ground state of a slab in VASP, in PBEsol and then r²SCAN and then HSE06 (131 atoms): 3,617 s on 16 vCPUs (Intel Xeon).", "a core hole of a slab in VASP, in PBEsol and then r²SCAN, 8 runs (131 atoms): 410 to 796 s each on 16 vCPUs (AMD EPYC, Intel Xeon).", "a core hole of a slab in VASP, in PBEsol and then r²SCAN and then HSE06, 8 runs (131 atoms): 2,152 to 3,598 s each on 16 vCPUs (AMD EPYC, Intel Xeon)."]}